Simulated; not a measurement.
{"formula": "V2RhIr9", "space_group": "P4/mmm", "property": "optical response and colour of a metal", "method": {"name": "r²SCAN", "program": "dft", "known_error": "In our tests on 21 metals, its reflectance near 633 nm missed the measured one by 4 percentage points in the median, but by 19 to 28 in copper, TiN and AuAl₂, and in an earlier test by 38 in VN."}, "notes": ["The spectrum is that of independent particles, without local fields or spin–orbit coupling. The free electrons' damping isn't calculated, but taken as 0.1 eV. The transitions between bands are smeared by 0.1 eV, and their lifetimes, which would smooth peaks and dips, are left out.", "A reflectance is a flat surface's at normal incidence, and the colour is that of its mirror reflection in daylight. They and ε are means over polarisations. The film is free-standing and has that mean ε, and the sunlight is AM1.5G. The sphere is far smaller than the wavelength, and a value for a range is a mean over photon energy.", "The lowest plasmon is taken as the first energy at which ε₁ rises through zero with an ε₂ under 2, or under 5 if that zero is sharp."], "values": {"unscreened_plasma_energy_of_free_electrons_eV": 5.17, "least_unscreened_plasma_energy_over_polarisations_eV": 4.08, "polarisation_of_plasmon_and_onset": "across c", "lowest_plasmon_eV": null, "interband_onset_eV": null, "reflectance_percent": {"450 nm": 72, "550 nm": 69, "633 nm": 70, "650 nm": 71}, "permittivity_at_633_nm": {"ε1": -13, "ε2": 44}, "interband_ε2": {"0.5 eV": 175, "0.75 eV": 87, "1 eV": 79, "1.25 eV": 70, "1.5 eV": 53, "2 eV": 43, "3 eV": 24, "5 eV": 8.4}, "plasmonic_quality_−ε1/ε2_at_633_nm": 0.29, "colour_CIELAB": {"L*": 87, "a*": 1, "b*": -2, "C*": 2}, "sunlight_absorbed_by_an_opaque_piece_percent": 26, "daylight_through_a_10_nm_film_percent": 8, "width_of_hyperbolic_range_eV": 0.0, "absorption_of_a_small_sphere_in_water_um2_per_um3": {"400 to 700 nm": 6.7, "700 to 1350 nm": 2.3}, "mean_interband_ε2_from_800_to_2500_nm": 83}, "structure": {"cell": {"a": 3.818, "c": 11.455}, "sites": [["V", "2g", 0, 0, 0.3316], ["Rh", "1a", 0, 0, 0], ["Ir", "1c", 0.5, 0.5, 0], ["Ir", "2e", 0, 0.5, 0.5], ["Ir", "2h", 0.5, 0.5, 0.3349], ["Ir", "4i", 0, 0.5, 0.1705]], "relaxed_in": "r²SCAN", "starting_structure": "a calculated one from the Alexandria database"}, "ground_state": {"method": "r²SCAN", "program": "dft", "energy_above_hull_meV_per_atom": 25, "magnetic_order": "none"}, "notes_on_the_results": {"notes": ["The free electrons' plasma energy is 5.17 eV (5.6 across c and 4.1 along c). The plasmon is given for light polarised across c, where the crystal conducts best. That polarisation's ε₁ first rises through zero at 8.73 eV, but with an ε₂ of 3.4 that is too damped to count as a plasmon. With such a loss a zero counts only if its width is under a fifth of its energy, and this one's width is 7.17 eV. That polarisation has no plasmon up to 24 eV.", "For light polarised across c, the ε₂ of the transitions between bands is already over 1 at 0.3 eV, the lowest energy that is looked at, so no onset is given.", "At 633 nm, depending on the polarisation, it reflects 70% across c and 72% along c, a contrast of 2 points.", "The absorption of a small sphere of it in water has no strong, clear peak between 0.5 and 5 eV, but rises to 45 μm² per μm³ by 5 eV. The sphere's plasmon needs ε₁ near −3.5 and a small ε₂."]}, "run_times": {"this_property": ["r²SCAN single point with independent-particle optics (12 atoms, 384 k-points, 192-point k-mesh for the optics, 213 bands, k·p interpolation between the k-points): 3.6 min on 4 vCPUs (Intel Xeon)."]}}